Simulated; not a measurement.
{"material": "Cmcm BaPd(010) on P6₃/mmc Ti₃SiC₂(0001)", "family": "joints between two conductors", "design": {"substrate": "Ti3SiC2", "film": "BaPd", "fit": 1}, "method": "One abrupt interface between two stoichiometric slabs in vacuum, at 0 K, with the film strained to the substrate. Indices are on the axes of each space group's standard setting. Each crystal was relaxed beforehand in r²SCAN+rVV10 in VASP. The learned potential PET-MAD ranked its faces and endings, and with D3 chose the arrangement, and but for magnetic metals and some other magnets set the film's thinning and inner displacements and each slab's far face, which DFT holds as they are. r²SCAN+rVV10 in our DFT code (PAW, 480 eV, dipole correction) relaxed up to 6 Å on each side of the interface, and the same atoms of each slab alone, for up to three pairs of endings. The values are those of the pair with the highest work of separation less the cost of its two cuts, which is the potential's less what the bare slabs gain in DFT.", "check_against_measurements": {"summary": "The works were compared with published values for 30 pairs. The 6 pairs of solid elements, whose values rest on estimated surface energies, were 0.27 J/m² off (root mean square), but the 24 of a metal on a carbide, nitride or boride, mostly measured as liquid drops and then raised by 28% (the median by which the solid metals' calculated surface energies exceed their liquids' measured surface tensions), were 1.3 J/m² too high on average, and their differences hardly beat predicting none (1.15 against 1.26 J/m²). The work functions of 41 faces, nearly all of elements, were 0.31 eV off, and 0.11 eV too low on average. Works between other compounds, and the distance, are unchecked. About a fifth of the library was added after this comparison: most of its magnets, ordered alloys and semimetals, every crystal of over 24 atoms, and those with Pr, Nd or a noble gas.", "properties": {"work of separation": {"bar": "missed, with an error in a change of 1.18 J/m², against a bar of 0.45 and 1.44 for predicting no change", "least_change_taken_as_resolved": "1.45 J/m²"}, "contact potential": {"bar": "missed, with an error in a change of 0.41 eV, against a bar of 0.30 and 0.82 for predicting no change", "least_change_taken_as_resolved": "0.45 eV"}}}, "warnings": ["Nothing tests whether the two crystals would react, or whether this interface could be grown. Other faces, endings or oxygen contents can give very different values."], "caution": "Some of these results are doubtful; see the notes after them.", "substrate": {"formula": "Ti3SiC2", "space_group": "P6_3/mmc", "lattice_lengths_A": [3.066, 3.066, 17.651], "face": "(0001)", "cells_in_the_ending": 1, "outer_planes_before_relaxing": "Si, Ti at 2.0 Å", "bare_work_function_eV": 5.01}, "film": {"formula": "BaPd", "space_group": "Cmcm", "lattice_lengths_A": [4.395, 11.812, 4.611], "face": "(010)", "cells_in_the_ending": 1, "outer_planes_before_relaxing": "Ba, Pd at 0.8 Å, Pd at 2.5 Å", "note": "The lattice lengths are the unstrained crystal's, and the bare levels the strained film's.", "bare_work_function_eV": 2.16}, "fit": "6 cells of BaPd(010) on 15 of Ti₃SiC₂(0001), with [001] along [11-20], in 122.1 Å² and 228 atoms; the film is strained by +0.7% and −0.2% in the plane and −0.1% along its normal", "values": {"work_of_separation_J_per_m2": 1.92, "shortest_distance_across_A": 2.33, "contact_potential_eV": -2.85}, "standard_errors": {}, "definitions": {"work_of_separation_J_per_m2": "The energy to part the interface into two relaxed slabs, with the film still strained.", "shortest_distance_across_A": "The shortest distance between an atom of the substrate and one of the film.", "contact_potential_eV": "The film's work function less the substrate's, on the bare faces that join."}, "search": ["the learned potential PET-MAD, with D3's dispersion, relaxed 32 placings of 2 pairs of endings, and has a work of separation of 1.97 J/m² for this one", "Ti₃SiC₂ ends, before relaxing and in one cell of its face, in Si, Ti at 2.0 Å", "BaPd ends, before relaxing and in one cell of its face, in Ba, Pd at 0.8 Å, Pd at 2.5 Å"], "other_endings": ["in the same DFT with Ti₃SiC₂ ending in Ti, C at 1.1 Å, Ti at 2.4 Å, which ranks 0.40 J/m² behind: contact potential −2.66 eV and work of separation 1.80 J/m² (its joined cell's furthest atom, of Pd, moved 2.35 Å; less sure, for a rearranged joined cell)"], "bonding": "shortest distance across 2.33 Å (Pd–Si, the film's atom first); contacts within 1.17 times their covalent radii and 0.7 Å of both atoms' shortest: Pd–Si 8.2 per nm² at 2.33–2.68 Å, Ba–Si 11.5 per nm² at 3.16–3.81 Å", "structure": {"cell_A": [[-9.198, 0.0, 0.0], [4.599, -13.277, 0.0], [0.0, 0.0, 40.32]], "symbols": "Ti C Ti C Ti Si Ti C Ti C Ti Si Ti C Ti C Ti Si Ti C Ti C Ti Si Ti C Ti C Ti Si Ti C Ti C Ti Si Ti C Ti C Ti Si Ti C Ti C Ti Si Ti C Ti C Ti Si Ti C Ti C Ti Si Ti C Ti C Ti Si Ti C Ti C Ti Si Ti C Ti C Ti Si Ti C Ti C Ti Si Ti C Ti C Ti Si Ti C Ti C Ti Si Ti C Ti C Ti Si Ti C Ti C Ti Si Ti C Ti C Ti Si Ti C Ti C Ti Si Ti C Ti C Ti Si Ti C Ti C Ti Si Ti C Ti C Ti Si Ti C Ti C Ti Si Ti C Ti C Ti Si Ti C Ti C Ti Si Ti C Ti C Ti Si Ti C Ti C Ti Si Ti C Ti C Ti Si Ti C Ti C Ti Si Ba Pd Pd Ba Ba Pd Pd Ba Ba Pd Pd Ba Ba Pd Pd Ba Ba Pd Pd Ba Ba Pd Pd Ba Ba Pd Pd Ba Ba Pd Pd Ba Ba Pd Pd Ba Ba Pd Pd Ba Ba Pd Pd Ba Ba Pd Pd Ba", "substrate_atoms": 180, "positions_from_the_learned_potential_A": [[-1.54, -9.74, 6.63], [-3.07, -8.85, 7.68], [-3.07, -10.62, 8.99], [-1.53, -9.74, 10.27], [-3.07, -8.85, 11.37], [-3.07, -10.62, 13.39], [-3.07, -8.85, 15.42], [-1.53, -9.74, 16.52], [-3.07, -10.62, 17.81], [-3.08, -8.88, 19.1], [-1.53, -9.7, 20.23], [-2.83, -10.87, 22.18], [-3.07, -7.08, 6.63], [-4.6, -6.2, 7.68], [-4.6, -7.97, 8.99], [-3.07, -7.08, 10.27], [-4.6, -6.2, 11.37], [-4.6, -7.97, 13.39], [-4.6, -6.2, 15.42], [-3.07, -7.08, 16.52], [-4.61, -7.99, 17.82], [-4.6, -6.18, 19.09], [-3.07, -7.1, 20.11], [-5.88, -8.51, 22.14], [-4.6, -4.43, 6.63], [-6.13, -3.54, 7.68], [-6.13, -5.31, 8.99], [-4.6, -4.43, 10.27], [-6.13, -3.54, 11.37], [-6.13, -5.31, 13.39], [-6.13, -3.54, 15.42], [-4.6, -4.43, 16.52], [-6.11, -5.3, 17.8], [-6.11, -3.53, 19.1], [-4.58, -4.41, 20.27], [-5.42, -6.52, 23.4], [-6.13, -1.77, 6.63], [-7.67, -0.89, 7.68], [-7.67, -2.65, 8.99], [-6.13, -1.77, 10.27], [-7.67, -0.89, 11.37], [-7.67, -2.66, 13.39], [-7.67, -0.89, 15.42], [-6.13, -1.77, 16.52], [-7.67, -2.64, 17.81], [-7.68, -0.91, 19.1], [-6.12, -1.72, 20.22], [-7.51, -2.89, 22.16], [1.53, -9.74, 6.63], [-0.0, -8.85, 7.68], [-0.0, -10.62, 8.99], [1.53, -9.74, 10.27], [-0.0, -8.85, 11.37], [-0.0, -10.62, 13.39], [-0.0, -8.85, 15.42], [1.53, -9.74, 16.52], [0.02, -10.61, 17.83], [0.03, -8.84, 19.15], [1.55, -9.76, 20.33], [-0.28, -10.78, 22.27], [-0.0, -7.08, 6.63], [-1.53, -6.2, 7.68], [-1.54, -7.97, 8.99], [0.0, -7.08, 10.27], [-1.53, -6.2, 11.37], [-1.53, -7.97, 13.39], [-1.53, -6.2, 15.42], [-0.0, -7.08, 16.52], [-1.52, -7.98, 17.8], [-1.52, -6.18, 19.09], [0.0, -7.03, 20.18], [-1.6, -7.63, 22.18], [-1.54, -4.43, 6.63], [-3.07, -3.54, 7.68], [-3.07, -5.31, 8.99], [-1.53, -4.43, 10.27], [-3.07, -3.54, 11.37], [-3.07, -5.31, 13.39], [-3.07, -3.54, 15.42], [-1.53, -4.43, 16.52], [-3.07, -5.31, 17.81], [-3.07, -3.57, 19.13], [-1.53, -4.45, 20.24], [-3.32, -5.87, 22.31], [-3.07, -1.77, 6.63], [-4.6, -0.89, 7.68], [-4.6, -2.65, 8.99], [-3.07, -1.77, 10.27], [-4.6, -0.89, 11.37], [-4.6, -2.66, 13.39], [-4.6, -0.89, 15.42], [-3.07, -1.77, 16.52], [-4.61, -2.67, 17.8], [-4.61, -0.87, 19.03], [-3.08, -1.74, 20.04], [-5.99, -1.66, 23.48], [-0.0, -12.39, 6.63], [-1.53, -11.51, 7.68], [-1.54, -13.28, 8.99], [0.0, -12.39, 10.27], [-1.53, -11.51, 11.37], [-6.13, -0.0, 13.39], [-1.53, -11.51, 15.42], [-0.0, -12.39, 16.52], [-6.14, -0.0, 17.78], [-1.53, -11.49, 19.06], [-0.02, -12.37, 20.13], [-1.51, -12.93, 22.13], [-4.6, -9.74, 6.63], [3.07, -8.85, 7.68], [3.06, -10.62, 8.99], [-4.6, -9.74, 10.27], [3.07, -8.85, 11.37], [3.07, -10.62, 13.39], [3.07, -8.85, 15.42], [-4.6, -9.74, 16.52], [3.06, -10.62, 17.85], [3.07, -8.87, 19.11], [-4.57, -9.79, 20.27], [3.18, -10.8, 22.53], [-6.13, -7.08, 6.63], [1.53, -6.2, 7.68], [1.53, -7.97, 8.99], [-6.13, -7.08, 10.27], [1.53, -6.2, 11.37], [1.53, -7.97, 13.39], [1.53, -6.2, 15.42], [-6.13, -7.08, 16.52], [1.54, -7.99, 17.83], [1.52, -6.2, 19.03], [-6.14, -7.03, 20.15], [-7.05, -5.39, 22.2], [1.53, -4.43, 6.63], [-0.0, -3.54, 7.68], [-0.0, -5.31, 8.99], [1.53, -4.43, 10.27], [-0.0, -3.54, 11.37], [-0.0, -5.31, 13.39], [-0.0, -3.54, 15.42], [-7.67, -4.43, 16.52], [-0.02, -5.31, 17.79], [-0.05, -3.52, 19.08], [1.51, -4.4, 20.05], [-0.26, -5.56, 22.4], [-0.0, -1.77, 6.63], [-1.53, -0.89, 7.68], [-1.54, -2.65, 8.99], [0.0, -1.77, 10.27], [-1.53, -0.89, 11.37], [-1.53, -2.66, 13.39], [-1.53, -0.89, 15.42], [-0.0, -1.77, 16.52], [-1.53, -2.66, 17.8], [-1.52, -0.88, 19.05], [-0.04, -1.81, 20.25], [-0.6, -3.15, 22.59], [3.06, -12.39, 6.63], [1.53, -11.51, 7.68], [1.53, -13.28, 8.99], [3.07, -12.39, 10.27], [1.53, -11.51, 11.37], [-3.07, -0.0, 13.39], [1.53, -11.51, 15.42], [3.07, -12.39, 16.52], [1.55, -13.25, 17.8], [1.57, -11.5, 19.17], [3.07, -12.43, 20.29], [-4.27, -2.39, 22.08], [-3.07, -12.39, 6.63], [-4.6, -11.51, 7.68], [4.6, -13.28, 8.99], [-3.07, -12.39, 10.27], [-4.6, -11.51, 11.37], [0.0, 0.0, 13.39], [-4.6, -11.51, 15.42], [-3.07, -12.39, 16.52], [-0.01, -0.0, 17.83], [-4.63, -11.53, 19.13], [-3.05, -12.41, 20.11], [-2.01, -1.23, 22.33], [-5.87, -1.93, 33.69], [-3.57, -13.0, 32.7], [-1.27, -12.99, 31.21], [-8.18, -1.93, 30.37], [-1.37, -12.95, 27.89], [-8.54, -1.9, 26.96], [-6.02, -1.84, 25.84], [1.2, -4.28, 25.04], [-1.27, -1.93, 33.69], [1.03, -13.0, 32.7], [3.32, -12.99, 31.21], [-3.58, -1.93, 30.37], [3.26, -13.02, 27.73], [-3.48, -1.86, 27.04], [-1.4, -2.06, 24.72], [-3.7, -3.93, 24.75], [-5.87, -6.36, 33.69], [1.03, -4.15, 32.7], [-5.87, -4.14, 31.21], [1.02, -6.36, 30.37], [-5.8, -4.16, 28.02], [1.13, -6.46, 27.26], [-5.72, -6.45, 25.76], [0.92, -8.45, 24.32], [-1.27, -6.36, 33.69], [-3.57, -4.15, 32.7], [-1.27, -4.14, 31.21], [-3.58, -6.36, 30.37], [-1.29, -4.17, 27.75], [-3.19, -6.34, 26.75], [-1.62, -6.32, 24.32], [-3.54, -8.88, 24.52], [3.33, -10.79, 33.69], [1.03, -8.58, 32.7], [-5.87, -8.57, 31.21], [1.02, -10.79, 30.37], [-5.83, -8.69, 27.81], [1.18, -10.7, 26.98], [3.19, -10.81, 25.02], [0.87, -12.81, 24.5], [-1.27, -10.79, 33.69], [-3.57, -8.58, 32.7], [-1.27, -8.57, 31.21], [-3.58, -10.79, 30.37], [-1.25, -8.43, 27.77], [-3.84, -10.93, 26.91], [-1.31, -10.75, 25.94], [-4.04, -13.12, 24.18]], "relaxed_positions_A": [[-1.54, -9.74, 6.63], [-3.07, -8.85, 7.68], [-3.07, -10.62, 8.99], [-1.53, -9.74, 10.27], [-3.07, -8.85, 11.37], [-3.07, -10.62, 13.39], [-3.07, -8.85, 15.42], [-1.53, -9.74, 16.52], [-3.06, -10.62, 17.81], [-3.07, -8.88, 19.1], [-1.52, -9.69, 20.23], [-2.72, -10.85, 22.26], [-3.07, -7.08, 6.63], [-4.6, -6.2, 7.68], [-4.6, -7.97, 8.99], [-3.07, -7.08, 10.27], [-4.6, -6.2, 11.37], [-4.6, -7.97, 13.39], [-4.6, -6.2, 15.42], [-3.07, -7.08, 16.52], [-4.61, -7.99, 17.8], [-4.61, -6.19, 19.08], [-3.1, -7.11, 20.14], [-5.75, -8.45, 22.1], [-4.6, -4.43, 6.63], [-6.13, -3.54, 7.68], [-6.13, -5.31, 8.99], [-4.6, -4.43, 10.27], [-6.13, -3.54, 11.37], [-6.13, -5.31, 13.39], [-6.13, -3.54, 15.42], [-4.6, -4.43, 16.52], [-6.13, -5.3, 17.77], [-6.12, -3.53, 19.07], [-4.6, -4.42, 20.22], [-5.37, -6.41, 23.38], [-6.13, -1.77, 6.63], [-7.67, -0.89, 7.68], [-7.67, -2.65, 8.99], [-6.13, -1.77, 10.27], [-7.67, -0.89, 11.37], [-7.67, -2.66, 13.39], [-7.67, -0.89, 15.42], [-6.13, -1.77, 16.52], [-7.67, -2.64, 17.79], [-7.67, -0.9, 19.1], [-6.11, -1.74, 20.18], [-7.45, -2.88, 22.14], [1.53, -9.74, 6.63], [-0.0, -8.85, 7.68], [-0.0, -10.62, 8.99], [1.53, -9.74, 10.27], [0.0, -8.85, 11.37], [0.0, -10.62, 13.39], [0.0, -8.85, 15.42], [1.53, -9.74, 16.52], [0.01, -10.61, 17.81], [0.02, -8.84, 19.14], [1.55, -9.75, 20.29], [-0.19, -10.8, 22.26], [-0.0, -7.08, 6.63], [-1.53, -6.2, 7.68], [-1.54, -7.97, 8.99], [0.0, -7.08, 10.27], [-1.53, -6.2, 11.37], [-1.53, -7.97, 13.39], [-1.53, -6.2, 15.42], [0.0, -7.08, 16.52], [-1.53, -7.97, 17.8], [-1.54, -6.19, 19.09], [-0.01, -7.03, 20.18], [-1.59, -7.66, 22.18], [-1.54, -4.43, 6.63], [-3.07, -3.54, 7.68], [-3.07, -5.31, 8.99], [-1.53, -4.43, 10.27], [-3.07, -3.54, 11.37], [-3.07, -5.31, 13.39], [-3.07, -3.54, 15.42], [-1.53, -4.43, 16.52], [-3.07, -5.32, 17.8], [-3.08, -3.56, 19.12], [-1.54, -4.45, 20.23], [-3.23, -5.77, 22.28], [-3.07, -1.77, 6.63], [-4.6, -0.89, 7.68], [-4.6, -2.65, 8.99], [-3.07, -1.77, 10.27], [-4.6, -0.89, 11.37], [-4.6, -2.66, 13.39], [-4.6, -0.89, 15.42], [-3.07, -1.77, 16.52], [-4.61, -2.66, 17.78], [-4.6, -0.87, 19.04], [-3.07, -1.74, 20.05], [-5.95, -1.74, 23.57], [-0.0, -12.39, 6.63], [-1.53, -11.51, 7.68], [-1.54, -13.28, 8.99], [0.0, -12.39, 10.27], [-1.53, -11.51, 11.37], [-6.13, 0.0, 13.39], [-1.53, -11.51, 15.42], [0.0, -12.39, 16.52], [-6.14, 0.0, 17.78], [-1.53, -11.5, 19.08], [-0.01, -12.39, 20.14], [-1.45, -13.03, 22.17], [-4.6, -9.74, 6.63], [3.07, -8.85, 7.68], [3.06, -10.62, 8.99], [-4.6, -9.74, 10.27], [3.07, -8.85, 11.37], [3.07, -10.62, 13.39], [3.07, -8.85, 15.42], [-4.6, -9.74, 16.52], [3.07, -10.62, 17.83], [3.07, -8.87, 19.09], [-4.57, -9.78, 20.23], [3.17, -10.73, 22.52], [-6.13, -7.08, 6.63], [1.53, -6.2, 7.68], [1.53, -7.97, 8.99], [-6.13, -7.08, 10.27], [1.53, -6.2, 11.37], [1.53, -7.97, 13.39], [1.53, -6.2, 15.42], [-6.13, -7.08, 16.52], [1.53, -7.98, 17.81], [1.51, -6.19, 19.02], [-6.16, -7.04, 20.11], [-7.07, -5.47, 22.15], [1.53, -4.43, 6.63], [-0.0, -3.54, 7.68], [-0.0, -5.31, 8.99], [1.53, -4.43, 10.27], [0.0, -3.54, 11.37], [0.0, -5.31, 13.39], [0.0, -3.54, 15.42], [-7.67, -4.43, 16.52], [-0.02, -5.31, 17.78], [-0.04, -3.52, 19.08], [1.51, -4.41, 20.05], [-0.32, -5.53, 22.41], [-0.0, -1.77, 6.63], [-1.53, -0.89, 7.68], [-1.54, -2.65, 8.99], [0.0, -1.77, 10.27], [-1.53, -0.89, 11.37], [-1.53, -2.66, 13.39], [-1.53, -0.89, 15.42], [0.0, -1.77, 16.52], [-1.53, -2.66, 17.79], [-1.52, -0.88, 19.05], [-0.02, -1.8, 20.21], [-0.55, -3.12, 22.6], [3.06, -12.39, 6.63], [1.53, -11.51, 7.68], [1.53, -13.28, 8.99], [3.07, -12.39, 10.27], [1.53, -11.51, 11.37], [-3.07, 0.0, 13.39], [1.53, -11.51, 15.42], [3.07, -12.39, 16.52], [1.55, -13.26, 17.78], [1.56, -11.5, 19.16], [3.07, -12.43, 20.26], [-4.29, -2.46, 22.07], [-3.07, -12.39, 6.63], [-4.6, -11.51, 7.68], [4.6, -13.28, 8.99], [-3.07, -12.39, 10.27], [-4.6, -11.51, 11.37], [0.0, 0.0, 13.39], [-4.6, -11.51, 15.42], [-3.07, -12.39, 16.52], [-0.0, -0.0, 17.82], [-4.6, -11.53, 19.14], [-3.04, -12.41, 20.17], [-1.93, -1.19, 22.25], [-5.8, -1.91, 33.68], [-3.5, -12.98, 32.69], [-1.2, -12.97, 31.2], [-8.11, -1.92, 30.36], [-1.27, -12.77, 27.73], [-8.57, -1.86, 26.85], [-5.99, -1.83, 25.89], [1.31, -4.29, 25.04], [-1.2, -1.91, 33.68], [1.1, -12.98, 32.69], [3.39, -12.97, 31.2], [-3.51, -1.92, 30.36], [3.34, -12.95, 27.76], [-3.42, -1.81, 27.05], [-1.31, -2.09, 24.67], [-3.6, -3.92, 24.82], [-5.8, -6.34, 33.68], [1.1, -4.13, 32.69], [-5.8, -4.12, 31.2], [1.09, -6.34, 30.36], [-5.75, -4.14, 28.05], [1.23, -6.47, 27.24], [-5.62, -6.41, 25.73], [1.04, -8.34, 24.23], [-1.2, -6.34, 33.68], [-3.5, -4.13, 32.69], [-1.2, -4.12, 31.2], [-3.51, -6.34, 30.36], [-1.21, -4.17, 27.82], [-3.15, -6.37, 26.84], [-1.58, -6.36, 24.32], [-3.65, -8.76, 24.53], [3.4, -10.77, 33.68], [1.1, -8.56, 32.69], [-5.8, -8.55, 31.2], [1.09, -10.77, 30.36], [-5.81, -8.72, 27.81], [0.95, -10.67, 26.69], [3.19, -10.81, 24.99], [1.0, -12.92, 24.47], [-1.2, -10.77, 33.68], [-3.5, -8.56, 32.69], [-1.2, -8.55, 31.2], [-3.51, -10.77, 30.36], [-1.18, -8.57, 27.58], [-3.56, -10.9, 26.72], [-1.37, -10.87, 24.43], [-4.02, -13.13, 24.14]], "largest_force_eV_per_A": 0.033}, "notes_on_the_results": {"known_limit": "The crystals have begun to react or mix, which the values include, where atoms have lost at least half of their shortest bonds to their own crystal and are bonded to the other: 2 Si of Ti₃SiC₂ (from Si to Pd) and 1 Pd of BaPd (from Pd to Si).", "warnings": ["The joined cell has rearranged, moving an atom of Si in Ti₃SiC₂ by 2.8 Å, and another search could end elsewhere.", "Alone, the slab of Ti₃SiC₂ has rearranged, moving an atom of Si by 2.1 Å. Its bare levels are that slab's, and the work is measured against it."]}, "run_times": ["structure search with the learned potential PET-MAD and D3 (228 atoms): 548 s on 16 vCPUs (AMD EPYC).", "r²SCAN+rVV10 relaxation of a slab in our DFT code, 3 runs (48 to 228 atoms): 67 to 4,038 s each on 16 vCPUs (AMD EPYC).", "r²SCAN+rVV10 single point of a slab in our DFT code, 2 runs (228 atoms): 1,213 to 1,512 s each on 60 vCPUs (AMD EPYC).", "r²SCAN+rVV10 relaxation of a slab in our DFT code, 2 runs (180 atoms): 337 to 430 s each on 16 vCPUs (Intel Xeon).", "r²SCAN+rVV10 single point of a slab in our DFT code, 2 runs (180 atoms): 388 to 482 s each on 16 vCPUs (AMD EPYC, Intel Xeon).", "r²SCAN+rVV10 single point of a slab in our DFT code (48 atoms): 385 s on 16 vCPUs (AMD EPYC)."]}